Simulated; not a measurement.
{"formula": "CuAlP2Se6", "space_group": "R3", "property": "point defect", "of": {"defect": "P vacancy", "site_is_one_of": [["P", "3a", 0, 0, 0.6747], ["P", "3a", 0, 0, 0.7848]]}, "method": {"name": "HSE06 supercell at one k-point, with the atoms held where r²SCAN+rVV10 left them after a search in PBEsol, and corrected for its size", "program": "VASP 6.6.1, with our DFT code for the band gap and the permittivities, and pydefect 0.10.1 for the correction", "known_error": "This sort of defect wasn't checked systematically, but donors' levels deeper than 0.1 eV were 0.3 eV from measured ones on average, and anion vacancies' 0.5 eV."}, "notes": ["Charges from +3 to −3 were calculated, in a supercell of 50 atoms whose images lie 9.9 Å apart. There, at one mean-value k-point, away from Γ, VASP relaxed 28 defect structures with PBEsol, and then, with r²SCAN+rVV10, the best at each charge that the defect held. A relaxation stops, often at its first step in the second functional, once it is predicted to gain under 4 meV more in the first or 8 meV in the second, and that gain is counted. One that runs out of steps may have up to 50 meV left. The size correction (after Kumagai and Oba) uses a static permittivity of 5.6 to 12.8 by axis.", "VASP then ran HSE06 on six of the defect's structures and on the perfect cell, with the atoms held. Those are the states that were stable in r²SCAN or might become so, and the hybrid hasn't tested any other charge. The valence-band top is the perfect cell's highest level, moved by r²SCAN's step from its k-point to the true top, and the gap of 2.3 eV is HSE06's by our DFT code.", "The remaining notes are on the crystal's structure and ground state.", "r²SCAN+rVV10 puts Cu's and Ag's filled d levels too high, so such a compound's gap is typically 0.6 to 1.1 eV too narrow, and can close."], "caution": "Some of these results are doubtful; see the notes after them.", "values": {"host_band_gap_eV": 2.26, "stable_charges": [2, 1, -1, -2, -3], "transition_levels": [{"charges": "+2/+1", "above_valence_band_eV": 0.06, "below_conduction_band_eV": 2.2}, {"charges": "+1/-1", "above_valence_band_eV": 1.5, "below_conduction_band_eV": 0.76}, {"charges": "-1/-2", "above_valence_band_eV": 1.68, "below_conduction_band_eV": 0.59}, {"charges": "-2/-3", "above_valence_band_eV": 2.17, "below_conduction_band_eV": 0.09}]}, "structure": {"cell": {"a": 6.299, "c": 20.07}, "sites": [["Cu", "3a", 0, 0, 0], ["Al", "3a", 0, 0, 0.4033], ["P", "3a", 0, 0, 0.6747], ["P", "3a", 0, 0, 0.7848], ["Se", "9b", 0.0105, 0.3477, 0.1454], ["Se", "9b", 0.0252, 0.6497, 0.9774]], "relaxed_in": "r²SCAN+rVV10", "starting_structure": "a calculated one from the Materials Project"}, "ground_state": {"method": "r²SCAN+rVV10", "program": "our DFT code", "energy_above_hull_meV_per_atom": 0, "magnetic_order": "none"}, "notes_on_the_results": {"notes": ["As the Fermi level rises through the gap, the defect's charge goes from +2 to +1, then −1, then −2, then −3. (+2/+1) lies 0.06 eV above the valence-band top and 2.20 eV below the conduction-band bottom. (+1/−1) lies 1.50 eV above the valence-band top and 0.76 eV below the conduction-band bottom. It takes more than one electron at once (negative U), and there the charge 0 lies 0.10 eV higher. (−1/−2) lies 1.68 eV above the valence-band top and 0.59 eV below the conduction-band bottom. (−2/−3) lies 2.17 eV above the valence-band top and 0.09 eV below the conduction-band bottom.", "Counting from the valence-band top, the study from r²SCAN+rVV10's energies, in the same gap, has (+1/0) at 1.11 eV; (0/−1) at 1.34 eV; (−1/−2) at 1.68 eV; (−2/−3) at 2.26 eV.", "At a charge of +1, one Cu atom nearby moves 2.6 Å, and then has 3 Se at 2.31 to 2.34 Å, and 4 atoms have between them formed 1 P–Se bond of 2.33 Å and 2 Se–Se bonds of 2.34 to 2.53 Å. At a charge of +2, with one unpaired electron and 46% of the atoms' spin on one Cu, one Se atom nearby moves 2.1 Å, into the empty site, and then has 1 P at 2.35 Å and 2 Se at 2.37 to 2.48 Å. At a charge of −1, with two unpaired electrons and 63% of the atoms' spin on two Cu and two Se, one Cu atom nearby moves 1.5 Å, and then has 6 Se at 2.48 to 2.99 Å, while 2 other Cu atoms move 1.4 Å, and 4 atoms have between them formed 3 P–Se bonds of 2.45 Å. At a charge of −2, with one unpaired electron and 77% of the atoms' spin on one Cu and two Se, one Cu atom nearby moves 1.5 Å, and then has 5 Se at 2.47 to 2.87 Å, while 2 other Cu atoms move 1.4 to 1.5 Å, and 4 atoms have between them formed 3 P–Se bonds of 2.46 Å. At a charge of −3, one P atom nearby moves 1.3 Å, to lie between two empty sites, and then has 6 Se at 2.38 to 2.55 Å.", "At a charge of +3 at least one starting structure didn't settle, or rearranged the whole cell, and is left out. It didn't settle on every site, so a lower one may have been missed. That near the valence-band top, and at so high a charge, (+2/+1) may not lie in the gap at all, given the error of the correction for the cell's size. That near the conduction-band bottom, and at so high a charge, (−2/−3) may not lie in the gap at all, given the error of the correction for the cell's size.", "Each charge's spin was chosen at a k-point that splits degenerate levels, and in PBEsol unless another came close there, so a higher one may be the true one. At a charge of +2 it has in effect become Se on P's site beside a vacancy of Se. No barrier to that change was calculated, so a plain vacancy may persist, with other levels. Only the nearest neighbours are listed, so longer bonds may be left out.", "In the study in r²SCAN, the last hole at a charge of +2 is bound hardly more deeply, if at all, than one that traps itself in the perfect crystal, which gains 0.57 eV with its self-interaction avoided. So it may belong or pass to the host, and that charge may not be stable.", "The remaining notes are on the crystal's structure and ground state.", "The crystal's relaxation moved far from the starting structure."]}, "run_times": {"this_property": ["Our DFT code, r²SCAN single point, 2 runs (10 atoms): 11 s (50 k-points) and 23 s (196 k-points) on 4 vCPUs (AMD EPYC).", "Our DFT code, r²SCAN single point with band energies, 4 runs (10 atoms): from 14 s (50 k-points, bands at 25 k-points) to 20 s (50 k-points, bands at 64 k-points) on 4 vCPUs (AMD EPYC), summing to 66 s.", "Our DFT code, HSE06 single point with band energies (10 atoms, 50 k-points, bands at 3 k-points): 74 s on 16 vCPUs (Intel Xeon).", "Our DFT code, r²SCAN DFPT Γ-point phonons, permittivity and Born charges with their ground state (10 atoms, 81 k-points, further k-points of its own for the field's response): 62 s on 16 vCPUs (AMD EPYC).", "pydefect, finite-size charge corrections, 37 runs: 2 to 4 s each on 4 vCPUs, summing to 88 s.", "Its runs, timed or not, include those on the perfect crystal, and the semilocal search for the defect's structures."]}}